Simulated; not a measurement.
{"formula": "NbNi2Pd3", "space_group": "Cmmm", "property": "optical response and colour of a metal", "method": {"name": "r²SCAN", "program": "dft", "known_error": "In our tests on 21 metals, its reflectance near 633 nm missed the measured one by 4 percentage points in the median, but by 19 to 28 in copper, TiN and AuAl₂, and in an earlier test by 38 in VN."}, "notes": ["The spectrum is that of independent particles, without local fields or spin–orbit coupling. The free electrons' damping isn't calculated, but taken as 0.1 eV. The transitions between bands are smeared by 0.1 eV, and their lifetimes, which would smooth peaks and dips, are left out.", "A reflectance is a flat surface's at normal incidence, and the colour is that of its mirror reflection in daylight. They and ε are means over polarisations. The film is free-standing and has that mean ε, and the sunlight is AM1.5G. The sphere is far smaller than the wavelength, and a value for a range is a mean over photon energy. The dip is the lowest clear local minimum from 390 to 750 nm, and its place is only rough.", "The lowest plasmon is taken as the first energy at which ε₁ rises through zero with an ε₂ under 2, or under 5 if that zero is sharp."], "structure": {"cell": {"a": 3.85, "b": 11.316, "c": 3.813}, "sites": [["Nb", "2a", 0, 0, 0], ["Ni", "4i", 0, 0.3397, 0], ["Pd", "2c", 0.5, 0, 0.5], ["Pd", "4j", 0, 0.1695, 0.5]], "relaxed_in": "r²SCAN", "starting_structure": "a calculated one from the Alexandria database"}, "values": {"unscreened_plasma_energy_of_free_electrons_eV": 3.56, "least_unscreened_plasma_energy_over_polarisations_eV": 2.64, "polarisation_of_plasmon_and_onset": "along a", "lowest_plasmon_eV": null, "interband_onset_eV": null, "reflectance_percent": {"450 nm": 64, "550 nm": 62, "633 nm": 60, "650 nm": 60}, "permittivity_at_633_nm": {"ε1": 3.0, "ε2": 32}, "dip_in_reflectance": {"wavelength_nm": 600, "reflectance_percent": 60}, "interband_ε2": {"0.5 eV": 60, "0.75 eV": 38, "1 eV": 53, "1.25 eV": 47, "1.5 eV": 42, "2 eV": 32, "3 eV": 20, "5 eV": 7.8}, "colour_CIELAB": {"L*": 83, "a*": -3, "b*": -2, "C*": 3}, "sunlight_absorbed_by_an_opaque_piece_percent": 37, "daylight_through_a_10_nm_film_percent": 12, "width_of_hyperbolic_range_eV": 0.0, "absorption_of_a_small_sphere_in_water_um2_per_um3": {"400 to 700 nm": 9.3, "700 to 1350 nm": 3.2}, "mean_interband_ε2_from_800_to_2500_nm": 46}, "ground_state": {"method": "r²SCAN", "program": "dft", "energy_above_hull_meV_per_atom": 115, "magnetic_order": "none"}, "notes_on_the_results": {"notes": ["The free electrons' plasma energy is 3.56 eV (4.0 along a, 2.6 along b and 3.9 along c). The plasmon is given for light polarised along a, where the crystal conducts best. That polarisation's ε₁ first rises through zero at 0.56 eV, but with an ε₂ of 51 that is too damped to count as a plasmon. That polarisation has no plasmon up to 24 eV.", "Up to 8 eV, the mean ε₂ of the transitions between bands has a local peak of 53 at 1.0 eV. For light polarised along a, the ε₂ of the transitions between bands is already over 1 at 0.3 eV, the lowest energy that is looked at, so no onset is given.", "At 633 nm, depending on the polarisation, it reflects 60% along a, 61% along b and 58% along c, a contrast of 3 points.", "The absorption of a small sphere of it in water has no strong, clear peak between 0.5 and 5 eV, but rises to 66 μm² per μm³ by 5 eV. The sphere's plasmon needs ε₁ near −3.5 and a small ε₂.", "From 1.16 eV to 1.79 eV, ε₁ is negative for one polarisation and positive for another, and that is the widest of several such stretches. But to count as hyperbolic it has to be larger in size than ε₂ in both, and no such range is 0.05 eV wide. Within that stretch it comes nearest at 1.62 eV, where ε is −3.4 + 42i along a, 3.5 + 44i along b and −0.07 + 29i along c."]}, "run_times": {"this_property": ["r²SCAN single point with independent-particle optics (6 atoms, 756 k-points, 378-point k-mesh for the optics, 110 bands, k·p interpolation between the k-points): 89 s on 4 vCPUs (Intel Xeon)."]}}